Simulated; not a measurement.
{"formula": "TlCuPuSe3", "space_group": "Cmcm", "property": "magnetic ordering temperature, exchange couplings and magnons", "method": {"name": "r²SCAN+rVV10 fit to collinear orders' energies, with a classical Monte Carlo", "program": "The DFT code and UppASD 6.0.2", "known_error": "Our tests had too few crystals with such spins to give its error."}, "notes": ["These values belong to the calculated collinear order, which may well not be the real one, and another order would have others.", "The couplings are from the energies of collinear orders, with the relaxed crystal held. 12 runs were made, in cells of up to 24 atoms. The k-meshes have 32 to 81 points.", "The Curie–Weiss temperature is much rougher than an ordering temperature, and can have the wrong sign where couplings compete.", "With the same couplings, quantum spins S would have mean-field and Curie–Weiss temperatures (S + 1)/S times as large as these classical ones.", "The remaining notes are on the crystal's structure and ground state.", "A partly filled 5f shell has several states in r²SCAN, and a calculation can end in one that is up to 0.1 eV per atom above the lowest, with another gap and another ranking of the magnetic orders.", "r²SCAN puts the filled 5f levels of plutonium too high and the empty ones too low, so the real gap may be much wider than r²SCAN's.", "The ground state's two gaps alone don't show whether spin–orbit coupling has inverted the bands.", "r²SCAN+rVV10 can choose the wrong magnetic order, or give one to a crystal that really has none."], "caution": "Some of these results are doubtful; see the notes after them.", "structure": {"cell": {"a": 4.097, "b": 14.112, "c": 10.64}, "sites": [["Tl", "4c", 0, 0.2515, 0.25], ["Cu", "4c", 0, 0.5364, 0.25], ["Pu", "4a", 0, 0, 0], ["Se", "4c", 0, 0.9353, 0.25], ["Se", "8f", 0, 0.3699, 0.5603]], "relaxed_in": "r²SCAN+rVV10", "starting_structure": "a calculated one from the Alexandria database"}, "values": {"curie_temperature_K": null}, "ground_state": {"method": "r²SCAN+rVV10", "program": "dft", "energy_above_hull_meV_per_atom": 0, "magnetic_order": "ferromagnetic", "kind_of_order_is_decided_in_this_method": false}, "notes_on_the_results": {"notes": ["The fit is too poor for any of the figures below to be given as a value. Such a misfit comes from couplings of more than two spins, from orbitals that are filled differently in different orders, or from longer couplings than could be fitted.", "They are fitted to E = −Σ J e·e over pairs of unit vectors, so a positive J favours parallel spins. There are 4 couplings, out to 7.3 Å, which take in those of longer bonds. Of the couplings, 3 are too small to tell from none, and taken as none. The model lacks a coupling between spins two steps apart along a row of neighbours, at 8.2 Å, which no order in a merely doubled cell can show. The fit misses the energies by 38 meV per spin, where those energies span 190 meV per spin. The spins are Pu 4.0 μB, by the orders' net moments. Spin–orbit coupling is left out, and the functional describes the f moments of Pu badly, so what follows may be far from the truth.", "The chief couplings in meV, each with the first atom's number of such neighbours: Pu–Pu +35.7 (2 at 5.32 Å).", "All of one atom's couplings add up to: Pu +71.5 meV.", "In the model this order is stable against every small turn, so no spiral, canting or other order lies lower.", "In a classical Monte Carlo (UppASD) it orders at 8.8 K, against 277 K in mean field. Its couplings of over a twentieth of the strongest join the spins only into chains. The Monte Carlo's figure then rests on what little holds the order together, and on the shape of the sample that was simulated, so it isn't given as a value. Whether and where the real crystal orders would also depend on quantum fluctuations and on the anisotropy, which is left out. The Curie–Weiss temperature is +277 K for these classical spins.", "Magnons, by UppASD's linear spin-wave theory without anisotropy: their band is 71 meV wide, and some spins twist almost freely, at least in one direction, so no stiffness is given for the long waves.", "The remaining notes are on the crystal's structure and ground state.", "The ground state's moments on plutonium are the spins alone, without the orbital moments that spin–orbit coupling brings. The real moments on plutonium, and their order, may be quite different, or they may vanish.", "The magnetic order is undecided, since the lowest states are too close to rank with confidence."]}, "run_times": {"this_property": ["r²SCAN+rVV10 single point, 11 runs (spin-polarised): from 87 s to 31 min (both of those: 24 atoms, 32 k-points) on 16 vCPUs, summing to 95 min.", "r²SCAN+rVV10 single point (12 atoms, 81 k-points, spin-polarised): 2.4 min on 4 vCPUs (Intel Xeon).", "UppASD, classical Heisenberg Monte Carlo temperature scan with the model's ground state and spin waves (2 spins and 2 couplings per cell, supercells of some thousands of spins): 19 s on 16 vCPUs (AMD EPYC).", "Together these used 26 vCPU-hours."]}}